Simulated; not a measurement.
{"formula": "Cu2ZnSnSe3S", "space_group": "Cm", "property": "plasma frequency and Fermi velocity", "method": {"name": "r²SCAN", "program": "The DFT code and BoltzTraP2 26.3.1", "known_error": "In our tests on 28 metals, its plasma frequencies missed the measured ones by 13% in the median and were mostly too high, most of all in the magnets Fe and FeSn, at 1.7 and 2.6 times the measured."}, "notes": ["The remaining notes are on the crystal's structure and ground state.", "r²SCAN puts Cu's and Ag's filled d levels too high, so such a compound's gap is typically 0.6 to 1.1 eV too narrow, and can close."], "caution": "Some of these results are doubtful; see the notes after them.", "structure": {"cell": {"a": 7.919, "b": 7.966, "c": 6.894, "beta": 125.12}, "sites": [["Cu", "4b", 0, 0.2357, 0], ["Zn", "2a", -0.0032, 0, 0.4789], ["Sn", "2a", 0.4885, 0, 0.4852], ["Se", "2a", 0.615, 0, 0.2141], ["Se", "4b", 0.1282, 0.24, 0.7553], ["S", "2a", 0.1062, 0, 0.2249]], "relaxed_in": "r²SCAN", "starting_structure": "a calculated one from the Materials Project"}, "values": {"plasma_frequency_eV": null, "rms_fermi_velocity_1e5_m_per_s": null, "resistivity_times_mean_free_path_1e-16_ohm_m2": null}, "ground_state": {"method": "r²SCAN", "program": "dft", "energy_above_hull_meV_per_atom": 20, "magnetic_order": "none"}, "notes_on_the_results": {"notes": ["BoltzTraP2 interpolated the bands from 16004 irreducible k-points. The sums over the Fermi surface are at 300 K, without spin–orbit coupling. The plasma frequency is Drude's, unscreened. All electrons are taken to have one mean free path λ, which isn't calculated. Correlations that make electrons heavier are left out. The figures below failed a check, so they are only a guide, and aren't given as values.", "The plasma frequency is 0.15 eV at 10° from a, 0.13 along b and 0.12 at 10° from the normal to the ab plane, with a root mean square of 0.14. The root-mean-square velocity is 3.71 × 10⁵ m/s. On their own k-mesh, these sums have 0.001 states per eV and atom at the Fermi level.", "The resistivity times λ is 9500 × 10⁻¹⁶ Ω m² at 8° from a and 14000 across that direction, with a harmonic mean of 12000. A product of over 999 isn't given as a value, since it is only rough, and the k-mesh's noise can make it far too low.", "With under 0.02 states per eV and atom at the Fermi level the sums are unsure, since the k-meshes may miss or misjudge such small pockets of carriers. The valence and conduction bands overlap by next to nothing, if at all, so the number of carriers depends strongly on the temperature.", "These figures aren't quite converged: between the two densest k-meshes that were used, the lowest, the middle and the highest plasma frequency differ by 0.01, 0.00 and 0.00 eV, and their root mean square by 3%.", "A plasma frequency under 0.2 eV may be mostly the k-mesh's noise."]}, "run_times": {"this_property": ["r²SCAN single point with band energies, 23 runs (8 atoms, 245 k-points): from 12 s (bands at 113 k-points) to 77 s (bands at 1,779 k-points) on 16 vCPUs (AMD EPYC), summing to 20 min.", "BoltzTraP2, band interpolation and Boltzmann transport, 4 runs (8 atoms, 4 bands): from 3 s (113 irreducible k-points) to 32 s (2,414 irreducible k-points) on 4 vCPUs (AMD EPYC), summing to 43 s.", "BoltzTraP2, band interpolation and Boltzmann transport, 2 runs (8 atoms, 4 bands): 1.8 min (7,214 irreducible k-points) and 17 min (16,004 irreducible k-points) on 32 vCPUs (AMD EPYC).", "Together these used 15 vCPU-hours."]}}